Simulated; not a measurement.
{"formula": "Hf4NiN2", "space_group": "Cmcm", "property": "orbital make-up of the electronic states", "method": {"name": "r²SCAN, with Löwdin's projections of the states", "program": "our DFT code", "known_error": "In our tests on 61 crystals, our DFT code and VASP agreed within 0.05 eV on a centre and 1 point on a share nine times in ten, but another choice of orbitals often changes a share by 10 to 60% of itself, and typically moves a centre by 0.1 eV, or by 0.3 for an early metal's d and 0.7 for a metal's p."}, "notes": ["Our DFT code projects the states on free atoms' orbitals, made orthogonal by Löwdin's method, and our own script averages over energy, so counts and shares are approximate.", "A shell's centre is the mean energy of the middle 80% of its filled states, over all its element's atoms, and its marks are the means around their 10% and 90% points. Its count includes its share of the bonds, so a formally empty shell has one too.", "What a shell has below the lowest energy that is counted, as in the 2s bands of N, O and F, is left out, so its count can be short.", "Energies are from the Fermi level, and states are counted down to −12 eV. A shell may have gaps between its marks, so its centre is a mean and needn't be a level. Weight in a distant band can pull a mark far out, and the centre too.", "Densities of states are of both spins, and are converged to about 5%, except beside narrow peaks and in dips. Those at the Fermi level are averaged over about 0.1 eV, so beside a steep edge they take in its tail.", "The rest of the states lies in shells that aren't named, such as most elements' outer s, or in no orbital, as between the atoms. Most metals' empty p shells aren't projected on, so their neighbours' counts and shares take in part of that weight.", "These states are calculated without spin–orbit coupling, which would split Hf 5d."], "values": {"filled_shells": {"Hf 5d": {"electrons_per_atom": 2.8, "centre_eV": -2.83, "lower_mark_eV": -6.1, "upper_mark_eV": -0.5}, "Ni 3d": {"electrons_per_atom": 8.7, "centre_eV": -2.58, "lower_mark_eV": -3.1, "upper_mark_eV": -1.4}, "N 2p": {"electrons_per_atom": 4.1, "centre_eV": -5.32, "lower_mark_eV": -6.8, "upper_mark_eV": -3.4}}, "states_at_the_fermi_level_per_eV_per_atom": 0.48, "mean_states_per_eV_per_atom_in_ranges_from_the_fermi_level": {"−1.5 to 0 eV": 0.54, "−0.3 to 0 eV": 0.44, "0 to 0.3 eV": 0.51, "0 to 1.5 eV": 0.41}, "shares_at_the_fermi_level_percent": {"Hf 5d": 67, "Ni 3d": 19, "N 2p": 5, "the rest": 9}, "states_at_the_fermi_level_per_eV_per_atom_of_its_element": {"Hf 5d": 0.57, "Ni 3d": 0.63, "N 2p": 0.092}}, "structure": {"cell": {"a": 3.252, "b": 10.84, "c": 11.457}, "sites": [["Hf", "4a", 0, 0, 0], ["Hf", "4c", 0, 0.4322, 0.25], ["Hf", "8f", 0, 0.2672, 0.6119], ["Ni", "4c", 0, 0.1134, 0.25], ["N", "8f", 0, 0.3657, 0.0596]], "relaxed_in": "r²SCAN", "starting_structure": "a calculated one from the Alexandria database"}, "ground_state": {"method": "r²SCAN", "program": "our DFT code", "energy_above_hull_meV_per_atom": 0, "magnetic_order": "none"}, "notes_on_the_results": {"notes": ["Within 1.5 eV of the Fermi level the density of states, per eV and atom and averaged over about 0.1 eV, is highest (1.00) at −1.45 eV. It stays above half of that from −1.83 to −1.12 eV, which reaches beyond those 1.5 eV. Within 1.5 eV of the Fermi level it is lowest (0.29) at +0.60 eV."]}, "run_times": {"this_property": ["Our DFT code, r²SCAN single point with density of states (14 atoms, 363 k-points, 2,646-point k-mesh for the density of states): 92 s on 16 vCPUs (AMD EPYC)."]}}